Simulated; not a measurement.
{"formula": "Ti2InC", "space_group": "R-3m", "property": "plasma frequency and Fermi velocity", "method": {"name": "r²SCAN", "program": "The DFT code and BoltzTraP2 26.3.1", "known_error": "In our tests on 28 metals, its plasma frequencies missed the measured ones by 13% in the median and were mostly too high, most of all in the magnets Fe and FeSn, at 1.7 and 2.6 times the measured."}, "notes": ["BoltzTraP2 interpolated the bands from 2893 irreducible k-points. The sums over the Fermi surface are at 300 K, without spin–orbit coupling. The plasma frequency is Drude's, unscreened. All electrons are taken to have one mean free path λ, which isn't calculated. Correlations that make electrons heavier are left out."], "caution": "The crystal's structure or ground state is in some doubt; see the notes after the results.", "values": {"plasma_frequency_eV": 3.67, "rms_fermi_velocity_1e5_m_per_s": 4.97, "resistivity_times_mean_free_path_1e-16_ohm_m2": 18.5, "lowest_plasma_frequency_eV": 2.15, "highest_plasma_frequency_eV": 4.23, "resistivity_times_mean_free_path_along_best_axis_1e-16_ohm_m2": 13.8, "resistivity_times_mean_free_path_along_worst_axis_1e-16_ohm_m2": 57.5}, "structure": {"cell": {"a": 3.132, "c": 21.228}, "sites": [["Ti", "6c", 0, 0, 0.2189], ["In", "3a", 0, 0, 0], ["C", "3b", 0, 0, 0.5]], "relaxed_in": "r²SCAN", "starting_structure": "a calculated one from the Alexandria database"}, "ground_state": {"method": "r²SCAN", "program": "dft", "energy_above_hull_meV_per_atom": 29, "magnetic_order": "none"}, "notes_on_the_results": {"notes": ["The plasma frequency is 4.23 eV in the ab plane and 2.15 along c, with a root mean square of 3.67. On their own k-mesh, these sums have 0.31 states per eV and atom at the Fermi level.", "The resistivity times λ is 13.8 × 10⁻¹⁶ Ω m² in the ab plane and 57.5 along c, with a harmonic mean of 18.5.", "The remaining notes are on the crystal's structure and ground state.", "The crystal lies 29 meV per atom above another structure of this formula, one from the Materials Project in space group P6_3/mmc."]}, "run_times": {"this_property": ["r²SCAN single point with band energies, 5 runs (4 atoms, 800 k-points): from 12 s (bands at 144 k-points) to 26 s (bands at 320 k-points) on 4 vCPUs (Intel Xeon), summing to 93 s.", "r²SCAN single point with band energies, 2 runs (4 atoms, 800 k-points): 6 s (bands at 1,008 k-points) and 12 s (bands at 2,893 k-points) on 16 vCPUs (Intel Xeon).", "BoltzTraP2, band interpolation and Boltzmann transport, 4 runs (4 atoms, 3 bands): from 5 s (144 irreducible k-points) to 64 s (2,893 irreducible k-points) on 4 vCPUs (AMD EPYC), summing to 84 s.", "Together these used 17 vCPU-minutes."]}}